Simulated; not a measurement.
{"formula": "ZnSn(SO4)2", "space_group": "R-3", "property": "dielectric response", "method": {"name": "r²SCAN perturbation theory, at 0 K", "program": "dft", "known_error": "In our tests against measurements, in r²SCAN, electronic permittivities of main-group and closed-shell compounds were typically 4% too high (65 crystals)."}, "notes": ["The indices and the reflectance, at normal incidence, hold well below the gap and above the vibrations, and the polarisability is by Clausius and Mossotti's relation. A single permittivity is a mean over directions, and the single index and the reflectance follow from the mean electronic permittivity. The principal indices are listed lowest first, and the birefringence is their spread.", "Tensors have x along a and y in the plane of a and b, and a Born tensor is that of the atom at its site's listed position, with a row for each direction of the field. An element's sites are numbered in the structure's order.", "The listed frequencies are harmonic, at Γ and transverse, with each degenerate set given once, and a negative one is imaginary. Stability away from Γ wasn't calculated.", "The values leave out spin–orbit coupling.", "The remaining notes are on the crystal's structure and ground state.", "The gap in r²SCAN is typically 20 to 30% too narrow, by our tests."], "caution": "Some of these results are doubtful; see the notes after them.", "structure": {"cell": {"a": 4.791, "c": 21.329}, "sites": [["Zn", "3a", 0, 0, 0], ["Sn", "3b", 0, 0, 0.5], ["S", "6c", 0, 0, 0.2534], ["O", "6c", 0, 0, 0.1835], ["O", "18f", 0.0079, 0.298, 0.7255]], "relaxed_in": "r²SCAN", "starting_structure": "a calculated one from the Alexandria database"}, "values": {"static_permittivity": null, "electronic_permittivity": 3.5, "ionic_permittivity": null, "refractive_index": 1.87, "principal_refractive_indices": [1.823, 1.893, 1.893], "birefringence": 0.07, "reflectance_below_the_gap": 0.092, "electronic_polarisability_Å3_per_formula_unit": 15.3, "static_permittivity_tensor": null, "electronic_permittivity_tensor": [[3.58, 0, 0], [0, 3.58, 0], [0, 0, 3.32]], "born_charges_e": [{"site": "Zn", "mean": 2.77, "tensor": [[2.62, -0.29, 0], [0.29, 2.62, 0], [0, 0, 3.06]]}, {"site": "Sn", "mean": 3.73, "tensor": [[4.08, 0.1, 0], [-0.1, 4.08, 0], [0, 0, 3.04]]}, {"site": "S", "mean": 3.56, "tensor": [[3.72, 0.02, 0], [-0.02, 3.72, 0], [0, 0, 3.23]]}, {"site": "O1", "mean": -1.83, "tensor": [[-1.76, -0.03, 0], [0.03, -1.76, 0], [0, 0, -1.98]]}, {"site": "O2", "mean": -1.66, "tensor": [[-1.43, 0.53, 0.1], [0.45, -2.11, 0.56], [0.13, 0.49, -1.43]]}], "infrared_active_frequencies_cm-1": [-100, 65, 102, 175, 180, 276, 440, 576, 616, 986, 1053, 1097], "permittivity_that_each_adds": null, "other_optical_frequencies_cm-1": [134, 188, 201, 295, 460, 597, 618, 991, 1088, 1134], "highest_polar_longitudinal_frequency_cm-1": 1185}, "ground_state": {"method": "r²SCAN", "program": "dft", "energy_above_hull_meV_per_atom": 65, "magnetic_order": "none"}, "notes_on_the_results": {"notes": ["The static permittivity is too unsure to count as a result. A vibration at Γ is imaginary, at 100i cm⁻¹, so in r²SCAN the crystal would distort, unless zero-point motion or heat holds it. The ions' response holds only at a minimum. From the electrons and the real vibrations alone, the static permittivity would be 9.26 in the plane of a and b and 26.2 along c, with a mean of 14.9. That leaves out a polar vibration that came out imaginary or at zero, so a real crystal's value may be far higher for a field along that vibration's dipole.", "The lowest optical vibration's kinetic energy is 51% Sn and 39% O, and the highest one's 56% O and 44% S.", "By site, the lowest vibration's kinetic energy is 51% Sn, 25% O1 and 14% O2.", "The structure's symmetry forbids piezoelectricity."]}, "run_times": {"this_property": ["r²SCAN DFPT Γ-point phonons, permittivity and Born charges with their ground state (12 atoms, 81 k-points, further k-points of its own for the field's response): 28 s on 16 vCPUs (Intel Xeon)."]}}